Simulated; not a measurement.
{"molecule": "MoCl5(NiPr2)", "what": "The cross section and rate for the ionisation of pentachloro(diisopropylamido)molybdenum by electrons, with its polarisability, in the gas", "formula": "C6H14Cl5MoN", "ligands": {"NiPr2": "diisopropylamido"}, "about": "Each species is calculated as one molecule in vacuum, in its lowest form found. Molecules are chosen to fill series, and some have never been made.", "series": ["The ions of MoCl5X, in the gas"], "method": {"structure": "The lowest form found of the neutral, a singlet, from starts that the learned potential OrbMol-v2 proposed. It was relaxed in ωB97X-D3(BJ), in PySCF.", "cross_section": "The binary-encounter-Bethe (BEB) model of Kim and Rudd (Phys. Rev. A 50, 3954), a formula with no fitted constant, on the binding and kinetic energies of Hartree–Fock orbitals from PySCF 2.15.1. Those are in def2-TZVP. The level with the largest share (39%) of the orbital that ωB97X-D3(BJ)'s ion lacks is moved to ωB97M-V's vertical ionisation energy, as is any that lies above that, and the others keep Hartree–Fock's energies, which are often too deep. The rates depend strongly on those levels, so they're rougher than the peak. It's the total over all the ions that a collision gives, but leaves out excitation followed by autoionisation. Orbitals of like energies are listed together. Atoms beyond Ne have that basis uncontracted, and SBKJC core potentials, after Huo and Kim (Chem. Phys. Lett. 319, 576). Ionisation from those cores is left out.", "on_G₀W₀'s_levels": "The same sum, on ωB97X-D3(BJ)'s orbitals in that basis, with their binding energies from PySCF's G₀W₀ (density-fitted, by analytic continuation), and with no level moved. Each estimates a band of the photoelectron spectrum, without spin–orbit coupling, though beyond about 20 eV a real band often breaks up into satellites. Levels that DFT puts deeper than 40 eV only keep DFT's energies, and are marked so. A level's make-up is Löwdin's, in the free atoms' orbitals. Each spin has levels of its own, which only roughly stand for the ion's multiplets.", "dipole_and_polarisability": "ωB97M-V without its VV10 term, in PySCF, with all electrons in x2c-TZVPPall and diffuse functions. The polarisability is the electronic part alone, from the dipole in small static fields."}, "checks_against_measurements": ["On 1 measured peak cross section of a transition metal's compound, BEB on Hartree–Fock's levels is off by 0.30 Å² (2.0%), but that is too few to judge. BEB on G₀W₀'s levels is off by 9.7%.", "The rates, and the cross sections away from the peak, aren't checked.", "On 23 measured first photoelectron bands of transition metals' compounds (mostly closed shells), G₀W₀ is off by a mean of 0.25 eV (2.6%) and at most 0.7 eV, which passes the limit of 5% that was set beforehand. Their deeper levels aren't checked.", "On 16 measured polarisabilities (of hydrides, halides, three metallocenes and OsO4), ωB97M-V is off by a mean of 0.31 Å³ (3.6%), which passes the limit of 6% that was set beforehand, as do its trends. It had no case like this one, so this counts as unchecked."], "doubts": ["Some of these results are doubtful; see the notes after them."], "vertical_ionisation_energy_eV": {"ωB97M-V": 8.91, "PBE0-D3(BJ)": 8.51, "r²SCAN-D4": 8.12, "B2GP-PLYP-D3(BJ)": 8.09}, "Hartree–Fock_orbitals_[binding_eV,kinetic_eV,electrons]": [[11.4, 26.7, 2], [11.5, 32.7, 1, "moved to the ionisation energy"], [11.6, 25.9, 1], [11.8, 30.2, 1], [11.9, 35.5, 1], [12.0, 25.4, 4], [12.2, 27.3, 3], [12.4, 24.6, 1], [12.6, 36.4, 2], [13.2, 31.0, 4], [13.9, 25.6, 4], [14.0, 33.3, 2], [14.1, 24.0, 1], [14.3, 28.7, 3], [14.5, 26.4, 2], [14.9, 30.5, 2], [15.1, 26.5, 4], [15.5, 28.1, 4], [15.8, 27.5, 4], [16.1, 28.6, 2], [16.3, 31.5, 2], [16.8, 38.4, 1], [16.9, 27.0, 2], [17.3, 28.2, 2], [17.9, 33.2, 2], [19.0, 36.2, 1], [19.2, 30.7, 1], [19.6, 31.6, 1], [21.1, 34.2, 2], [23.6, 37.0, 2], [26.1, 35.3, 3], [26.5, 34.2, 1], [27.4, 39.8, 1], [28.3, 38.7, 1], [28.9, 16.4, 4], [29.4, 15.7, 2], [29.5, 17.9, 2], [29.9, 34.6, 2], [30.2, 14.9, 2], [33.3, 42.7, 1], [35.5, 49.9, 1], [54.2, 51.0, 2], [55.9, 50.9, 2], [57.2, 50.9, 2], [86.7, 33.5, 1], [88.4, 33.3, 1], [306.5, 435.9, 12], [426.0, 602.0, 2]], "BEB_cross_section_Å²": {"10 eV": 0.0947, "12 eV": 0.381, "15 eV": 3.18, "20 eV": 11.1, "30 eV": 22.9, "50 eV": 33.0, "70 eV": 35.3, "100 eV": 34.5, "200 eV": 27.4, "500 eV": 16.0, "1000 eV": 9.71}, "its_peak": {"eV": 76, "Å²": 35.4}, "BEB_rate_coefficient_for_Maxwellian_electrons_m³_per_s": {"kT = 2 eV": {"value": 5e-16, "with_the_methods'_highest_and_lowest_ionisation_energies": [5e-16, 5.9e-16]}, "kT = 3 eV": {"value": 5e-15, "with_the_methods'_highest_and_lowest_ionisation_energies": [5e-15, 5.3e-15]}, "kT = 5 eV": {"value": 3.8e-14, "with_the_methods'_highest_and_lowest_ionisation_energies": [3.8e-14, 3.9e-14]}, "kT = 10 eV": {"value": 2.2e-13, "with_the_methods'_highest_and_lowest_ionisation_energies": [2.2e-13, 2.3e-13]}}, "on_G₀W₀'s_levels": {"G₀W₀_levels_[binding_eV,kinetic_eV,electrons,make-up]": [[9.0, 46.6, 1, "55% Cl 3p, 42% Mo 4d"], [10.2, 29.4, 1, "87% Cl 3p"], [10.4, 26.8, 3, "98% Cl 3p"], [10.4, 42.8, 1, "39% Cl 3p, 37% N 2p"], [10.8, 26.1, 4, "93% Cl 3p"], [10.8, 37.3, 1, "51% Cl 3p, 25% N 2p"], [11.1, 26.2, 4, "94% Cl 3p"], [11.1, 35.5, 1, "56% Cl 3p, 20% N 2p"], [11.9, 30.1, 2, "52% Cl 3p, 26% C 2p"], [12.1, 32.3, 2, "36% C 2p, 29% H 1s"], [12.6, 25.9, 5, "78% Cl 3p"], [13.0, 33.8, 2, "70% C 2p, 23% H 1s"], [13.2, 27.7, 3, "52% Cl 3p, 22% C 2p"], [13.2, 30.9, 2, "44% C 2p, 22% Cl 3p"], [13.5, 32.0, 1, "44% C 2p, 26% H 1s"], [13.6, 28.8, 3, "54% Cl 3p, 23% Mo 4d"], [13.7, 27.7, 2, "59% Cl 3p, 20% Mo 4d"], [13.7, 30.7, 1, "28% Mo 4d, 28% Cl 3p"], [14.0, 29.1, 3, "49% C 2p, 28% H 1s"], [14.3, 30.9, 2, "62% Cl 3p, 29% Mo 4d"], [14.5, 27.4, 4, "46% C 2p, 30% H 1s"], [14.7, 29.1, 2, "60% C 2p, 26% H 1s"], [15.3, 28.4, 2, "56% C 2p, 22% H 1s"], [15.6, 28.5, 2, "58% C 2p, 24% H 1s"], [16.0, 27.4, 1, "64% C 2p, 23% H 1s"], [16.3, 32.3, 3, "55% C 2p"], [17.1, 32.2, 2, "40% C 2p, 25% N 2p"], [18.9, 33.2, 2, "44% C 2p, 29% H 1s"], [20.8, 38.0, 2, "29% C 2s, 25% H 1s"], [23.0, 36.3, 3, "48% C 2s, 33% H 1s"], [23.3, 35.0, 1, "47% C 2s, 31% H 1s"], [24.0, 16.6, 4, "91% Cl 3s"], [24.2, 40.4, 2, "39% C 2s, 23% H 1s"], [24.4, 15.9, 2, "88% Cl 3s"], [24.6, 18.2, 2, "89% Cl 3s"], [25.0, 15.1, 2, "80% Cl 3s"], [25.7, 35.2, 2, "54% C 2s"], [28.5, 44.6, 1, "36% N 2s, 34% C 2s"], [29.3, 48.2, 1, "44% N 2s, 28% C 2s"], [48.3, 50.7, 2, "98% Mo 4p", "DFT's"], [49.4, 50.6, 4, "98% Mo 4p", "DFT's"], [76.4, 33.5, 2, "97% Mo 4s", "DFT's"], [280.5, 435.5, 12, "99% C 1s", "DFT's"], [394.5, 601.4, 2, "100% N 1s", "DFT's"]], "BEB_cross_section_Å²": {"10 eV": 0.0673, "12 eV": 1.34, "15 eV": 6.19, "20 eV": 16.2, "30 eV": 29.8, "50 eV": 40.4, "70 eV": 42.3, "100 eV": 40.8, "200 eV": 31.8, "500 eV": 18.4, "1000 eV": 11.1}, "its_peak": {"eV": 70, "Å²": 42.3}, "BEB_rate_coefficient_for_Maxwellian_electrons_m³_per_s": {"kT = 2 eV": 9.3e-16, "kT = 3 eV": 8.3e-15, "kT = 5 eV": 5.7e-14, "kT = 10 eV": 3e-13}, "agreement": "Its first level, at 8.99 eV, is 1% above ωB97M-V's vertical ionisation energy without its spin–orbit shift. Its peak is 20% above that on Hartree–Fock's levels, and its rate at kT = 3 eV is 67% above theirs."}, "in_ωB97M-V": {"dipole_moment_D": 6.3, "mean_polarisability_Å³": 30.8}, "atoms_in_ωB97X-D3(BJ)_Å": "Mo 0.000 0.000 0.000; Cl -2.066 0.278 -0.844; Cl -0.965 -0.664 1.990; Cl 0.378 2.072 0.851; Cl 0.377 -2.174 -0.540; Cl 0.862 0.677 -2.032; C 4.089 -1.677 0.328; C 3.152 -0.540 -0.083; C 3.904 0.768 -0.391; N 2.039 -0.275 0.832; C 2.229 -0.189 2.282; C 2.229 -1.601 2.897; C 3.417 0.655 2.744; H 4.684 -1.448 1.222; H 3.532 -2.609 0.494; H 4.791 -1.847 -0.503; H 2.673 -0.846 -1.020; H 4.608 1.042 0.406; H 4.475 0.623 -1.320; H 3.202 1.597 -0.554; H 1.324 0.306 2.650; H 2.007 -1.506 3.971; H 3.199 -2.104 2.790; H 1.446 -2.227 2.447; H 3.362 0.737 3.840; H 4.390 0.211 2.493; H 3.367 1.671 2.328", "notes_on_the_results": {"doubts": ["ωB97M-V lies 0.39 eV outside the other functionals' range for the vertical ionisation energy, so the main value is unsure. In smaller compounds of transition metals where it did so, CCSD(T) usually lay towards the others.", "In ωB97M-V, MoCl5(NiPr2) is a mixture of spins (⟨S²⟩ is 0.98, against 0.00 for a pure singlet), and no energy is corrected for that."]}, "run_times": ["ωB97X-D3(BJ) relaxations of a neutral species, with its vibrations, and its single points in four functionals and with spin–orbit coupling, and its ions at that structure, its Hartree–Fock orbitals and its dipole in small fields, in PySCF (27 atoms): 11,290 s on 16 vCPUs (Intel Xeon).", "ωB97X-D3(BJ) single points of a neutral and its cation, with the neutral's Hartree–Fock orbitals and G0W0 levels, in PySCF (27 atoms): 1,659 s on 32 vCPUs (Intel Xeon)."]}